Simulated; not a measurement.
{"formula": "ScTaCoRu", "space_group": "P4mm", "property": "magnetocrystalline anisotropy and orbital moments", "method": {"name": "r²SCAN with spin–orbit coupling, in the projected form, by second variation, summed by tetrahedra", "program": "dft", "known_error": "On 20 ferromagnetic metals in our tests, given their measured structures and orders, it had the measured easy direction for 16 and the anisotropy constant within a factor of two for 10, but another order can reverse its sign. r²SCAN has no unique form for spins that can tilt. On 60 random magnets with small cells, in the DFT code but with smearing, older PAW data and coarser k-meshes, the spin–orbit part in its multicollinear form, which we trust less, differed from the projected form's by a median of 21%, and had the other sign for 6. In the projected form, second variation came within 10% of self-consistent runs for 56 of the 58 of those that had both."}, "notes": ["With so heavy an element, second variation can be a third off a self-consistent result.", "The anisotropy is for 0 K, and includes the dipolar energy. We haven't tested the orbital moments against measurements.", "The remaining notes are on the crystal's structure and ground state.", "r²SCAN puts the magnetic metals Cr, Fe and Co too low in energy beside many of their compounds, so one that has been made can seem unstable, most of all where that element is among its competing phases.", "r²SCAN can give a metal moments that are too large, or that the real one lacks, and can choose the wrong order."], "structure": {"cell": {"a": 3.133, "c": 6.37}, "sites": [["Sc", "1a", 0, 0, 0], ["Ta", "1a", 0, 0, 0.4914], ["Co", "1b", 0.5, 0.5, 0.2635], ["Ru", "1b", 0.5, 0.5, 0.7279]], "relaxed_in": "r²SCAN", "starting_structure": "a calculated one from the Alexandria database"}, "values": {"anisotropy_constant_MJ_per_m3": -1.43, "anisotropy_energy_meV_per_magnetic_atom": -0.56, "easy_plane_at_right_angles_to": "c", "direction_is_clear_of_the_k_point_error": true, "field_that_turns_it_out_of_the_plane_T": 17, "spin_magnetisation_T": 0.21, "orbital_moments_μB": {"spins along c": {"Sc": 0.0, "Ta": 0.009, "Co": 0.067, "Ru": -0.005}, "spins along a": {"Sc": -0.01, "Ta": 0.023, "Co": 0.063, "Ru": 0.002}}}, "ground_state": {"method": "r²SCAN", "program": "dft", "energy_above_hull_meV_per_atom": 21, "magnetic_order": "ferromagnetic"}, "notes_on_the_results": {"notes": ["Spin–orbit coupling is added to the collinear state by second variation. In r²SCAN the spin moments within atomic spheres are Sc −0.08, Ta −0.08, Co 1.46, Ru 0.06 μB.", "The spins lie in the plane at right angles to c. Along c they cost 0.56 meV per magnetic atom more, so K = −1.43 MJ/m³, to within about 0.12 from the k-points and how they are summed.", "In meV per magnetic atom, the energy along a less that along c is made of −0.58 from spin–orbit coupling in second variation with smearing, +0.03 from removing the smearing and −0.01 from the dipolar fields between the atoms (without a sample's shape). Half the change in each element's spin–orbit energy is Sc +0.01, Ta −0.66, Co +0.08, Ru −0.02. That splits what two elements cause together equally between them, and would add up to the first part if second order were exact.", "Orbital moments are means over a site's atoms, projected on orthogonalised (Löwdin) atomic orbitals, in second variation, and positive where parallel to the atom's spin.", "As a magnet it has no easy axis, and so no magnetic hardness.", "The dipolar part is summed over the spin density of the run without spin–orbit coupling. It leaves out each atom's field on itself, taking an atom to be all the points that lie nearest to it.", "In its projected form, r²SCAN sees the spin density only along the direction that is being tested, so a tilt of the spins away from that direction has no exchange field.", "The finest k-mesh has 15,552 points. The directions' energies are summed on it by tetrahedra, which have no smearing but converge more slowly with the k-mesh. The density, the spin and orbital moments and the elements' shares have a Gaussian smearing of 0.1 eV. The PAW data and the cutoff, of 561 eV, are the defaults of the DFT code."]}, "run_times": {"this_property": ["r²SCAN single point (4 atoms, 576 k-points, spin-polarised): 22 s on 4 vCPUs (Intel Xeon).", "NumPy and SciPy, dipolar sum over the spin density: 2 s on 4 vCPUs (Intel Xeon).", "r²SCAN single point with force-theorem magnetic anisotropy, continued from the converged state, 2 runs (4 atoms, 576 k-points, spin-polarised): 3.3 min (4,608-point k-mesh for the non-self-consistent bands) and 6.0 min (15,552-point k-mesh for the non-self-consistent bands) on 4 vCPUs (Intel Xeon).", "Together these used 39 vCPU-minutes."]}}